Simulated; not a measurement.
{"formula": "Cu5ScS4", "space_group": "Immm", "property": "effective masses", "method": {"name": "r²SCAN without spin–orbit coupling or phonons, as the bare bands' conductivity masses, averaged over each edge's carriers at 300 K", "program": "The DFT code and BoltzTraP2 26.3.1"}, "notes": ["A carrier's mass is the harmonic mean over directions.", "The distance to the next band is the least at one k-point, among the states within 0.1 eV of the edge.", "The remaining notes are on the crystal's structure and ground state.", "r²SCAN puts Cu's and Ag's filled d levels too high, so such a compound's gap is typically 0.6 to 1.1 eV too narrow, and can close."], "caution": "Some of these results are doubtful; see the notes after them.", "structure": {"cell": {"a": 3.73, "b": 6.817, "c": 12.391}, "sites": [["Cu", "2a", 0, 0, 0], ["Cu", "8l", 0, 0.2122, 0.3185], ["Sc", "2d", 0.5, 0, 0.5], ["S", "4h", 0, 0.2693, 0.5], ["S", "4j", 0.5, 0, 0.2846]], "relaxed_in": "r²SCAN", "starting_structure": "a calculated one from the Alexandria database"}, "values": {"electron_mass_mₑ": 0.83, "electron_masses_by_direction_mₑ": {"along a": 0.36, "along b": 1.7, "along c": 3.7}, "electron_density_of_states_mass_mₑ": 0.84, "effective_density_of_conduction_states_at_300_K_per_cm3": 1.9e+19, "conduction_bottom_at": "Γ", "distance_to_the_next_conduction_band_eV": 0.11, "hole_mass_mₑ": 0.44, "hole_masses_by_direction_mₑ": {"along a": 0.18, "along b": 1.1, "along c": 3.0}, "hole_density_of_states_mass_mₑ": 0.78, "effective_density_of_valence_states_at_300_K_per_cm3": 1.7e+19, "valence_top_at": "Γ", "distance_to_the_next_valence_band_eV": 0.19}, "ground_state": {"method": "r²SCAN", "program": "dft", "energy_above_hull_meV_per_atom": 97, "magnetic_order": "none"}, "notes_on_the_results": {"notes": ["The gap of these bands, 0.64 eV, is well under HSE06's with spin–orbit coupling, 1.50, so a light band's mass is probably too light."], "on_the_method": {"known_error": "These bands' gap is far from HSE06's, which our tests don't cover, and a light band's mass can then be off by a factor of two or more."}}, "run_times": {"this_property": ["r²SCAN single point with band energies, 2 runs (10 atoms, 135 k-points): 13 s (bands at 50 k-points) and 16 s (bands at 77 k-points) on 4 vCPUs (AMD EPYC).", "r²SCAN single point with band energies, 4 runs (10 atoms, 135 k-points): from 10 s (bands at 186 k-points) to 14 s (bands at 320 k-points) on 16 vCPUs (AMD EPYC), summing to 49 s.", "BoltzTraP2, band interpolation and Boltzmann transport (10 atoms, 4 bands, 524 irreducible k-points): 37 s on 4 vCPUs (AMD EPYC).", "Together these used 17 vCPU-minutes."]}}